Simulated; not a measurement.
{"formula": "HfPd9Sn2", "space_group": "P4/mmm", "property": "relaxed structure and formation energy", "method": {"name": "r²SCAN", "program": "dft", "known_error": "On alloys and other crystals with few anions or none in our tests, it missed measured formation enthalpies by 0.05 eV per atom and volumes by 1.5% on average. Its competing phases and elements may have used any of our builds. Put on one zero, their energies agreed within 0.13 meV per atom in nine of ten, but about one magnetic run in fifty ended in another state."}, "notes": ["A learned potential took the relaxation's first steps, and DFT finished it. No distortion of lower symmetry was looked for, except any that an order of spins or orbitals brings, so the crystal may be unstable against one.", "The values with spin–orbit coupling rest on a further run, with no atom moved. All the others leave it out.", "The hull is built from a list of measured and predicted phases of these elements, in the same method. Most of those were relaxed by a learned potential and then loosely by DFT, which in a few left the potential's cell as it was.", "In our tests the cohesive energies of 22 transition metals missed by 0.4 eV per atom on average, and a compound carries its elements' errors in proportion.", "The states at the Fermi level are averaged over about 0.1 eV.", "A label such as Pd1 counts that element's sites, in the structure's order.", "The formation energy is relative to hcp Hf, fcc Pd (ferromagnetic in r²SCAN, unlike the real metal; the moments lower that metal by about 10 meV per Pd atom) and grey Sn.", "Our list of phases has no other structure of this formula, so none was compared.", "r²SCAN puts grey tin, the reference for Sn, about 0.1 eV per atom too far below white tin, the metal (against the real difference in Mehl et al., arXiv:2010.07168). So a metal's formation energy can be about 0.1 eV too high for each Sn atom, as our fit to measured intermetallics also finds, with a wide scatter. That changes its energy above the hull only where elemental Sn is a competing phase."], "values": {"formation_energy_eV_per_atom": -0.635, "energy_above_hull_meV_per_atom": 0, "cohesive_energy_eV_per_atom": 4.78, "band_gap_eV": 0.0, "states_at_fermi_level_per_eV_per_atom": 0.18, "unenhanced_sommerfeld_coefficient_mJ_per_K2_per_mol_of_atoms": 0.42, "density_g_per_cm3": 11.92, "volume_Å3_per_atom": 15.94, "magnetic_order": "none", "formation_energy_with_spin_orbit_eV_per_atom": -0.631, "band_gap_with_spin_orbit_eV": 0.0, "states_at_fermi_level_with_spin_orbit_per_eV_per_atom": 0.18, "dimensions_of_bonding": 3, "is_polar": false, "nearest_neighbours_Å": {"Hf–Pd": 2.8, "Pd–Pd": 2.8, "Pd–Sn": 2.83}, "neighbours": {"Hf": "12 Pd (8 at 2.80 and 4 at 2.83 Å) [cuboctahedron]", "Pd1": "8 Pd at 2.80 Å and 4 Hf at 2.83 Å [cuboctahedron]", "Pd2": "4 Sn at 2.83 Å and 8 Pd at 2.83 Å [cuboctahedron]", "Pd3": "4 Sn at 2.83 Å and 8 Pd (4 at 2.83 and 4 at 2.85 Å) [cuboctahedron]", "Pd4": "2 Hf at 2.80 Å, 8 Pd (2 at 2.80, 4 at 2.83 and 2 at 2.85 Å) and 2 Sn at 2.85 Å [cuboctahedron]", "Sn": "12 Pd (8 at 2.83 and 4 at 2.85 Å) [cuboctahedron]"}, "shortest_distances_of_other_pairs_Å": {"Hf–Sn": 3.99, "Sn–Sn": 3.99, "Hf–Hf": 4.0}, "lowest_mixture_of_other_formulas": [{"formula": "HfPd12Sn3", "space_group": "P4/mmm", "share_of_atoms": 0.667, "formation_energy_eV_per_atom": -0.602, "structure_is_from": "Alexandria"}, {"formula": "HfPd6Sn", "space_group": "P4/mmm", "share_of_atoms": 0.333, "formation_energy_eV_per_atom": -0.699, "structure_is_from": "Alexandria"}], "energy_above_that_mixture_meV_per_atom": -1}, "structure": {"cell": {"a": 3.996, "c": 11.982}, "sites": [["Hf", "1a", 0, 0, 0], ["Pd", "1c", 0.5, 0.5, 0], ["Pd", "2e", 0, 0.5, 0.5], ["Pd", "2h", 0.5, 0.5, 0.3327], ["Pd", "4i", 0, 0.5, 0.1633], ["Sn", "2g", 0, 0, 0.3333]], "relaxed_in": "r²SCAN", "before_relaxation": {"source": "a calculated one from the Alexandria database", "space_group": "P4/mmm", "cell": {"a": 4.03, "c": 12.096}, "sites": [["Hf", "1a", 0, 0, 0], ["Pd", "1c", 0.5, 0.5, 0], ["Pd", "2e", 0, 0.5, 0.5], ["Pd", "2h", 0.5, 0.5, 0.3323], ["Pd", "4i", 0, 0.5, 0.1628], ["Sn", "2g", 0, 0, 0.3332]]}}, "notes_on_the_results": {"notes": ["The relaxed crystal is itself among the listed phases, one from Alexandria.", "No lower state came from starting with parallel spins."]}, "run_times": {"relaxation_and_ground_state": ["The learned potential PET-MAD, first guess at the structure, which DFT may not use (12 atoms): 12 s on 4 vCPUs (AMD EPYC).", "r²SCAN single point, 5 runs (12 atoms): from 14 s (50 k-points, spin-polarised) to 25 s (486 k-points) on 4 vCPUs (AMD EPYC), summing to 93 s.", "r²SCAN relaxation (12 atoms, 196 k-points, 4 steps): 10 s on 16 vCPUs (AMD EPYC).", "r²SCAN single point with band energies (12 atoms, 256 k-points, bands at 126 k-points): 12 s on 16 vCPUs (AMD EPYC).", "r²SCAN single point with density of states (12 atoms, 150 k-points, 1,200-point k-mesh for the density of states): 11 s on 16 vCPUs (AMD EPYC).", "r²SCAN+SOC single point with density of states (12 atoms, 150 k-points, 1,200-point k-mesh for the density of states): 34 s on 16 vCPUs (AMD EPYC).", "Together these used 25 vCPU-minutes."]}}